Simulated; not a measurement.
{"series": "Si3H8* + F* → SiH3SiH2SiH2* + HF* on Mo₃Si(110)", "what_changes": "the layer that covers the face", "about": "These values are gathered from the members' own records, and the series may have further members that aren't given here. A pair of members is compared in the methods that have both. The methods disagree on it if two put it in opposite orders, each by more than any stated margin, and it's otherwise too close to tell if one is within that margin. Signs are counted likewise. A percentage is null where the mean size is within the margin. Agreement between methods doesn't show that they're right.", "quantities": [{"quantity": "the top above the reactants, in eV", "methods_and_checks": ["Plane-wave PAW DFT. rev-vdW-DF2 made the structures and vibrations, from starts that learned potentials proposed, and r²SCAN+rVV10, optB88-vdW and RPBE are single points on those structures. optB88-vdW is close kin to rev-vdW-DF2, so their agreement shows little. RPBE has no dispersion, so it binds large fragments too weakly, to the slab and to each other. A star marks what is adsorbed. Energies are electronic, with no zero-point energy unless they say so. PET-MAD ran with D3 dispersion. A covered cell keeps its whole layer, and no barrier to getting through that is counted. Against 15 barriers of small molecules on Ru, Rh, Ir and NiAl, derived from measurements (three are those of functionals that match molecular beams, one of them RPBE), the mean absolute error was 0.41 eV (46% of the mean size) in rev-vdW-DF2, 0.50 (55%) in r²SCAN+rVV10, 0.35 (39%) in optB88-vdW and 0.16 (18%) in RPBE. On average rev-vdW-DF2 put the 7 from the gas 0.56 eV (77%) too low, the 5 splittings on the surface 0.29 eV (31%) too low and the 3 recombinations 0.28 eV (22%) too high. In rev-vdW-DF2, 29 differences between them of over 0.2 eV (0.87 on average) were 58% off, and 86% had the right sign. So rev-vdW-DF2 missed our pass mark (0.2 eV and 25%, with differences under 50% off and 85% right in sign). RPBE met it. Trends between faces are barely tested. No measured case had a halogen, a precursor or a large ligand, or was on Mo or a silicide. That check is of clean faces. Among spectators only two values were checked, water's binding among O on Ru and CO's barrier to burning among O on Rh (with 0.44 of a layer, against the measured 0.5), and the mean absolute error was 0.18 eV (20% of the mean size) in rev-vdW-DF2, 0.33 (37%) in r²SCAN+rVV10, 0.18 (21%) in optB88-vdW and 0.27 (30%) in RPBE. These are too few for a pass."], "members": [{"member": "none", "rev-vdW-DF2": 1.6, "r²SCAN+rVV10": 1.76, "optB88-vdW": 1.65, "RPBE": 1.64}, {"member": "F*, 20 in the cell, or 14.8 a nm²", "note": "Its own record lists doubts. ", "rev-vdW-DF2": 2.43, "r²SCAN+rVV10": 2.29, "optB88-vdW": 2.71, "RPBE": 3.69}], "agreement": {"margin": 0.05, "all methods but RPBE": {"on_each_member's_sign": {"agree": 2, "disagree": 0}, "on_each_pair's_order": {"agree": 1, "disagree": 0}}, "all methods": {"on_each_member's_sign": {"agree": 2, "disagree": 0}, "on_each_pair's_order": {"agree": 1, "disagree": 0}}, "r²SCAN+rVV10 against rev-vdW-DF2": {"on_each_member's_sign": {"agree": 2, "disagree": 0}, "on_each_pair's_order": {"agree": 1, "disagree": 0}, "mean_difference": 0.01, "mean_absolute_difference_as_percent_of_the_mean_size": 7.4, "mean_absolute_difference_in_changes_between_members_as_percent_of_their_mean_size": 36.1}, "optB88-vdW against rev-vdW-DF2": {"on_each_member's_sign": {"agree": 2, "disagree": 0}, "on_each_pair's_order": {"agree": 1, "disagree": 0}, "mean_difference": 0.165, "mean_absolute_difference_as_percent_of_the_mean_size": 8.2, "mean_absolute_difference_in_changes_between_members_as_percent_of_their_mean_size": 27.7}, "RPBE against rev-vdW-DF2": {"on_each_member's_sign": {"agree": 2, "disagree": 0}, "on_each_pair's_order": {"agree": 1, "disagree": 0}, "mean_difference": 0.65, "mean_absolute_difference_as_percent_of_the_mean_size": 32.3, "mean_absolute_difference_in_changes_between_members_as_percent_of_their_mean_size": 147.0}}}]}